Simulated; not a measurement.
{"formula": "BaCr5S8", "space_group": "C2/m", "property": "electric field gradients and quadrupole couplings", "method": {"name": "r²SCAN", "program": "dft", "known_error": "In our tests on 74 crystals, none a known magnet or with a U, 83 quadrupole couplings lay typically 10% from the measured ones, but small ones can be far off, and in four salts with nearly degenerate d orbitals Fe's Mössbauer splittings were mostly 1.6 to 3 times too large."}, "notes": ["The gradients are for atoms at rest. Vzz is the tensor's principal value of largest size. A coupling is the size of eQVzz/h, for the isotope's tabulated quadrupole moment Q (Stone, IAEA, INDC(NDS)-0833, 2021). A site's number counts its element's sites in the structure's order.", "The gradients are those of the magnetic state, whose order, uneven filling of the orbitals or slight distortion can give a site a gradient or an asymmetry that the structure's symmetry forbids. Where it makes a site's atoms differ, the largest is given. An NQR line leaves out the hyperfine field of that order, which would split it.", "The remaining notes are on the crystal's structure and ground state.", "Without a U, r²SCAN can turn an insulating sulfide or selenide with moments into a metal, as r²SCAN did GaV₄S₈ in our tests, though most such metals had no gap in HSE06 either.", "r²SCAN can give a metal moments that are too large, or that the real one lacks, and can choose the wrong order.", "r²SCAN's large moments on Cr made several metals' volumes over 5% too large in our tests.", "r²SCAN puts the magnetic metals Cr, Fe and Co too low in energy beside many of their compounds, so this crystal's energy above the hull may be too high."], "caution": "Some of these results are doubtful; see the notes after them.", "values": {"sites": {"Ba": {"Vzz_1e21_V_per_m2": 13.1, "asymmetry": 0.65, "isotope": "137Ba", "quadrupole_coupling_size_MHz": 74.5, "highest_NQR_line_MHz": 39.8}, "Cr1": {"Vzz_1e21_V_per_m2": -1.51, "asymmetry": 0.92, "isotope": "53Cr", "quadrupole_coupling_size_MHz": 5.48, "highest_NQR_line_MHz": 3.1}, "Cr2": {"Vzz_1e21_V_per_m2": -1.92, "asymmetry": 0.36, "isotope": "53Cr", "quadrupole_coupling_size_MHz": 6.96, "highest_NQR_line_MHz": 3.55}, "Cr3": {"Vzz_1e21_V_per_m2": 1.12, "asymmetry": 0.71, "isotope": "53Cr", "quadrupole_coupling_size_MHz": 4.07, "highest_NQR_line_MHz": 2.2}, "S1": {"Vzz_1e21_V_per_m2": 2.76, "asymmetry": 0.39, "Vzz_axis": "towards a neighbouring Cr", "isotope": "33S", "quadrupole_coupling_size_MHz": 4.63, "highest_NQR_line_MHz": 2.37}, "S2": {"Vzz_1e21_V_per_m2": -2.97, "asymmetry": 0.7, "Vzz_axis": "at 58° to its shortest bond (to Cr)", "isotope": "33S", "quadrupole_coupling_size_MHz": 4.98, "highest_NQR_line_MHz": 2.68}, "S3": {"Vzz_1e21_V_per_m2": -1.19, "asymmetry": 0.73, "Vzz_axis": "at 73° to its shortest bond (to Cr)", "isotope": "33S", "quadrupole_coupling_size_MHz": 2.0, "highest_NQR_line_MHz": 1.09}, "S4": {"Vzz_1e21_V_per_m2": 0.94, "asymmetry": 0.4, "Vzz_axis": "along b", "isotope": "33S", "quadrupole_coupling_size_MHz": 1.58, "highest_NQR_line_MHz": 0.809}}}, "structure": {"cell": {"a": 17.494, "b": 3.574, "c": 8.576, "beta": 105.42}, "sites": [["Ba", "2a", 0, 0, 0], ["Cr", "2d", 0, 0.5, 0.5], ["Cr", "4i", 0.1568, 0, 0.4711], ["Cr", "4i", 0.2056, 0, 0.8384], ["S", "4i", 0.0739, 0, 0.653], ["S", "4i", 0.2642, 0, 0.3445], ["S", "4i", 0.3359, 0, 0.0136], ["S", "4i", 0.4182, 0, 0.6856]], "relaxed_in": "r²SCAN", "starting_structure": "a calculated one from the Alexandria database"}, "ground_state": {"method": "r²SCAN", "program": "dft", "energy_above_hull_meV_per_atom": 23, "magnetic_order": "antiferromagnetic", "kind_of_order_is_decided_in_this_method": false}, "notes_on_the_results": {"notes": ["By Löwdin's projections, S1's p orbital along the axis of Vzz holds 1.53 electrons, and the two across it 1.59 each on average; S2's p orbital along the axis of Vzz holds 1.62 electrons, and the two across it 1.57 each on average; S3's p orbital along the axis of Vzz holds 1.60 electrons, and the two across it 1.57 each on average. These counts move charge from anions to cations, so they compare only between sites with like neighbours, and to about 0.03 electron. In our tests an imbalance of under 0.2 electron followed the gradient poorly.", "At Ba, Cr1, Cr2 and Cr3, a coarser mesh of k-points may change the gradient by up to a quarter, or by 0.04 × 10²¹ V/m² where it is small.", "Where the asymmetry is near 1, Vzz's sign and axis say little.", "The remaining notes are on the crystal's structure and ground state.", "The magnetic order is undecided, since the lowest states are too close to rank with confidence.", "The ground state's Fermi level lies about 0.1 eV above a gap of about 0.9 eV, with 2 electrons between them for every 28 atoms."]}, "run_times": {"this_property": ["r²SCAN single point with electric field gradients, 2 runs (28 atoms, spin-polarised): 52 s (225 k-points) and 83 s (96 k-points) on 16 vCPUs (AMD EPYC).", "r²SCAN single point (28 atoms, 225 k-points, spin-polarised): 91 s on 16 vCPUs (AMD EPYC).", "Together these used 60 vCPU-minutes."]}}